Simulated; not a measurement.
{"formula": "Y2ScAlO6", "space_group": "P2_1/c", "property": "Seebeck coefficient against doping and temperature", "of": {"carriers": "holes"}, "method": {"name": "Boltzmann equation at a constant relaxation time, on HSE06's bands with spin–orbit coupling, as our own script fitted them to its levels and r²SCAN's", "program": "The DFT code and BoltzTraP2 26.3.1", "known_error": "In our only tests with gaps over 1 eV in r²SCAN, on three oxides and TiCoSb, whose gaps reach 2.2 eV, it fell short of all 14 measured coefficients, typically by a third."}, "notes": ["BoltzTraP2 interpolated the bands from 175 k-points that symmetry leaves distinct, and misses further points near the edges by about 3 meV.", "Each mass is that of one parabolic band with as many holes and the same conductivity or Seebeck coefficient.", "The values without an axis are for grains of all orientations side by side. In so low a symmetry the axes are the conductivity's principal ones, which are found anew at each doping and temperature.", "While one sign of carrier conducts, the coefficient depends on how the relaxation time changes with energy, and not on its length. The second set of values has scattering in proportion to the density of states, which in doped crystals missed measurements by more, nearly always falling short, and sometimes had the wrong sign.", "Doping only moves the Fermi level in the static crystal's bands, which is crude at 10²¹ per cm³. Phonon drag and polarons are left out, and whether the crystal can be so doped or so heated isn't calculated.", "The remaining notes are on the crystal's structure and ground state.", "The gap in r²SCAN is typically 20 to 30% too narrow, by our tests."], "structure": {"cell": {"a": 5.293, "b": 5.548, "c": 9.266, "beta": 124.55}, "sites": [["Y", "4e", 0.2666, 0.062, 0.7498], ["Sc", "2a", 0, 0, 0], ["Al", "2d", 0.5, 0, 0.5], ["O", "4e", 0.1537, 0.039, 0.2617], ["O", "4e", 0.2624, 0.6884, 0.0544], ["O", "4e", 0.3736, 0.2083, 0.0584]], "relaxed_in": "r²SCAN", "starting_structure": "a calculated one from the Alexandria database"}, "values": {"net_doping_per_cm3": [1e+18, 1e+19, 1e+20, 1e+21], "seebeck_coefficient_microvolt_per_K": {"300 K": [576, 379, 199, 97], "600 K": [725, 528, 335, 172], "900 K": [806, 608, 411, 226]}, "seebeck_coefficient_with_scattering_by_density_of_states_microvolt_per_K": {"300 K": [495, 299, 117, -4], "600 K": [616, 418, 224, 56], "900 K": [696, 498, 301, 116]}, "seebeck_coefficient_by_axis_microvolt_per_K": {"best conducting": {"300 K": [560, 363, 180, 68], "600 K": [690, 492, 298, 135], "900 K": [769, 571, 375, 191]}, "second": {"300 K": [614, 418, 240, 119], "600 K": [766, 568, 374, 199], "900 K": [834, 636, 438, 248]}, "third": {"300 K": [606, 410, 233, 136], "600 K": [775, 577, 383, 211], "900 K": [843, 645, 448, 257]}}, "conductivity_over_relaxation_time_1e18_per_ohm_m_s": {"300 K": [0.017, 0.17, 1.6, 10], "600 K": [0.0099, 0.098, 0.95, 7.5], "900 K": [0.0063, 0.062, 0.61, 5.4]}, "conductivity_over_relaxation_time_by_axis_1e18_per_ohm_m_s": {"best conducting": {"300 K": [0.036, 0.35, 3.1, 15], "600 K": [0.016, 0.16, 1.5, 10], "900 K": [0.0087, 0.087, 0.85, 6.9]}, "second": {"300 K": [0.0094, 0.093, 0.92, 9.1], "600 K": [0.0076, 0.076, 0.75, 6.8], "900 K": [0.0057, 0.057, 0.56, 5.2]}, "third": {"300 K": [0.0068, 0.068, 0.66, 6.1], "600 K": [0.0056, 0.056, 0.55, 5.1], "900 K": [0.0043, 0.043, 0.43, 4.1]}}, "fermi_level_below_the_valence_band_top_eV": {"300 K": [-0.11, -0.05, 0.02, 0.12], "600 K": [-0.3, -0.18, -0.06, 0.08], "900 K": [-0.54, -0.36, -0.18, 0.01]}, "conductivity_mass_in_electron_masses": {"300 K": [1.6, 1.7, 1.8, 2.8], "600 K": [2.9, 2.9, 3.0, 3.8], "900 K": [4.5, 4.5, 4.6, 5.2]}, "seebeck_mass_in_electron_masses": {"300 K": [1.9, 1.9, 2.1, 3.5], "600 K": [3.0, 3.0, 3.1, 3.8], "900 K": [3.8, 3.8, 3.8, 4.0]}, "highest_power_factor_over_relaxation_time_1e10_W_per_m_K2_s": {"300 K": 9.6, "600 K": 22, "900 K": 28}, "doping_at_that_power_factor_per_cm3": {"300 K": 1e+21, "600 K": 1e+21, "900 K": 1e+21}, "seebeck_coefficient_at_that_power_factor_microvolt_per_K": {"300 K": 97, "600 K": 172, "900 K": 226}, "with_a_coefficient_of_at_least_100_microvolt_per_K": {"highest_power_factor_over_relaxation_time_1e10_W_per_m_K2_s": {"300 K": 9.3}, "doping_at_that_power_factor_per_cm3": {"300 K": 9e+20}, "seebeck_coefficient_at_that_power_factor_microvolt_per_K": {"300 K": 101}}, "gap_of_these_bands_eV": 6.29}, "ground_state": {"method": "r²SCAN", "program": "dft", "energy_above_hull_meV_per_atom": 31, "magnetic_order": "none"}, "notes_on_the_results": {"notes": ["The bands are r²SCAN's, corrected by a fit to HSE06's own levels at 41 k-points. Near the edges the fit misses a point that is left out of it by about 5 meV, on average.", "The bands have a gap of 6.29 eV, against a gap of 5.09 eV in r²SCAN with spin–orbit coupling.", "Within 0.3 eV of their top, the valence bands have maxima at Γ (one valley), at Γ (one valley, 0.10 eV lower), at the zone-boundary point k = (0, 0.5, 0.5) (one valley, 0.19 eV lower) and at Γ (one valley, 0.20 eV lower). Here k is in the reciprocal axes of the conventional cell. Valleys with a barrier of under 15 meV between them count as one.", "The highest power factor is sought among the dopings of 10¹⁷ to 10²¹ per cm³ that give the coefficient the carriers' own sign, and leave the Fermi level within 0.5 eV of the gap. At 300, 600 and 900 K it is still rising at one of those limits. At 300 K its coefficient is under 100 μV/K in size, so the carriers' own conduction of heat would leave a poor thermoelectric."]}, "run_times": {"this_property": ["r²SCAN+SOC single point with band energies, 6 runs (20 atoms, 48 k-points): from 12 s (bands at 5 k-points) to 29 s (bands at 63 k-points) on 16 vCPUs, summing to 1.8 min.", "Gaussian-process model of a hybrid's correction to the bands, 3 runs: 1 to 2 s each on 4 vCPUs, summing to 5 s.", "HSE06+SOC single point with band energies, 3 runs (20 atoms, 24 k-points, light settings): from 1.8 min to 2.7 min (both of those: bands at 9 k-points) on 16 vCPUs (Intel Xeon), summing to 6.2 min.", "BoltzTraP2, band interpolation and Boltzmann transport (20 atoms, 18 bands, 175 irreducible k-points): 9 s on 4 vCPUs (AMD EPYC).", "BoltzTraP2, band interpolation and search for valleys (20 atoms, 18 bands, 175 irreducible k-points): 4 s on 4 vCPUs (AMD EPYC).", "Together these used 2.1 vCPU-hours."]}}